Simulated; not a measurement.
{"formula": "RbKTe5", "space_group": "Cm", "property": "effective masses", "method": {"name": "r²SCAN+rVV10 without spin–orbit coupling or phonons, as the bare bands' conductivity masses, averaged over each edge's carriers at 300 K", "program": "The DFT code and BoltzTraP2 26.3.1"}, "notes": ["A carrier's mass is the harmonic mean over directions.", "The distance to the next band is the least at one k-point, among the states within 0.1 eV of the edge.", "Spin–orbit coupling on its heavy atoms can change the masses markedly.", "Coordinates of k are in the reciprocal axes of the conventional cell."], "caution": "Some of these results are doubtful; see the notes after them.", "structure": {"cell": {"a": 11.378, "b": 9.008, "c": 5.764, "beta": 116.82}, "sites": [["Rb", "2a", 0, 0, 0], ["K", "2a", 0.3683, 0, 0.7104], ["Te", "2a", 0.6852, 0, 0.3556], ["Te", "4b", 0.0904, 0.2571, 0.5968], ["Te", "4b", 0.2802, 0.2533, 0.1196]], "relaxed_in": "r²SCAN+rVV10", "starting_structure": "a calculated one from the Open Quantum Materials Database"}, "values": {"electron_mass_mₑ": 0.17, "electron_masses_by_direction_mₑ": {"at 27° from [101]": 0.061, "at 13° from [10−1]": 1.9, "along b": 2.6}, "electron_density_of_states_mass_mₑ": 1.0, "effective_density_of_conduction_states_at_300_K_per_cm3": 2.6e+19, "conduction_bottom_at": "near k = (0, 0.45, 0.5)", "distance_to_the_next_conduction_band_eV": 0.64, "hole_mass_mₑ": 0.34, "hole_masses_by_direction_mₑ": {"along b": 0.19, "at 11° from c": 0.47, "at 11° from the normal to the bc plane": 0.82}, "hole_density_of_states_mass_mₑ": 0.4, "effective_density_of_valence_states_at_300_K_per_cm3": 6.4e+18, "valence_top_at": "Γ", "distance_to_the_next_valence_band_eV": 0.94}, "ground_state": {"method": "r²SCAN+rVV10", "program": "dft", "energy_above_hull_meV_per_atom": 0, "magnetic_order": "none"}, "notes_on_the_results": {"notes": ["The gap of these bands, 0.35 eV, is well under HSE06's with spin–orbit coupling, 0.61, so a light band's mass is probably too light.", "The remaining notes are on the crystal's structure and ground state.", "In r²SCAN+rVV10, a gap as narrow as this crystal's is often half the real one, or less."], "on_the_method": {"known_error": "These bands' gap is far from HSE06's, which our tests don't cover, and a light band's mass can then be off by a factor of two or more."}}, "run_times": {"this_property": ["r²SCAN+rVV10 single point with band energies, 6 runs (7 atoms, 96 k-points): from 18 s (bands at 60 k-points) to 34 s (bands at 320 k-points) on 16 vCPUs (Intel Xeon), summing to 2.5 min.", "r²SCAN+rVV10 single point with band energies (7 atoms, 96 k-points, bands at 1 k-point): 15 s on 4 vCPUs (Intel Xeon).", "BoltzTraP2, band interpolation and Boltzmann transport (7 atoms, 2 bands, 769 irreducible k-points): 24 s on 4 vCPUs (AMD EPYC).", "Together these used 43 vCPU-minutes."]}}